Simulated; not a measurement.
{"formula": "MgPt2In3", "space_group": "Pmc2_1", "property": "Bader charges", "method": {"name": "r²SCAN, with Bader's analysis of the density", "program": "our DFT code", "known_error": "In our tests on over 100 crystals, our DFT code's and VASP's mean charges of an element differed by 0.01 e in the median, and by about 0.3 e at most, in perchlorates, where our DFT code's match a calculation with all the electrons."}, "notes": ["Sites are numbered by element in the order of the structure's list, and are given only where an element's atoms differ by 0.05 e or more.", "A Bader charge is not an oxidation state: in a salt it's usually smaller, and in an alloy it also counts how the atoms share the space.", "Our own script averages the atoms' charges, and gives any maximum of the density on a bond between two like atoms of a non-metal or metalloid to those atoms.", "Electrons between the atoms, as in an electride, count as an atom's unless the density has a maximum there.", "The values leave out spin–orbit coupling."], "values": {"mean_charges_e": {"Mg": 1.6, "Pt": -1.57, "In": 0.52}, "charges_of_unlike_sites_e": {"Pt1": -1.25, "Pt2": -1.89, "In1": 0.54, "In2": 0.38, "In3": 0.63}, "mean_basin_volumes_Å3": {"Mg": 6.6, "Pt": 27.1, "In": 19.5}}, "structure": {"cell": {"a": 3.763, "b": 9.159, "c": 6.933}, "sites": [["Mg", "2a", 0, 0.0625, 0], ["Pt", "2a", 0, 0.4106, 0.2743], ["Pt", "2b", 0.5, 0.0918, 0.7129], ["In", "2a", 0, 0.3007, 0.6489], ["In", "2b", 0.5, 0.1913, 0.3202], ["In", "2b", 0.5, 0.415, 0.9735]], "relaxed_in": "r²SCAN", "starting_structure": "a calculated one from the Alexandria database"}, "ground_state": {"method": "r²SCAN", "program": "our DFT code", "energy_above_hull_meV_per_atom": 78, "magnetic_order": "none"}, "run_times": {"this_property": ["Our DFT code, r²SCAN single point with Bader charges (12 atoms, 360 k-points): 2.0 min on 4 vCPUs (Intel Xeon)."]}}